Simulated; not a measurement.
{"formula": "C32H22As2N4O2", "space_group": "P-1", "property": "spin–orbit splittings at the band edges", "method": {"name": "r²SCAN with spin–orbit coupling", "program": "dft", "known_error": "In our tests on 11 semiconductors with no atom heavier than tellurium, r²SCAN's split-off energies were typically 5% under the measured ones (in Carrier and Wei, arXiv:cond-mat/0403409), while its gaps are usually too narrow, and its spin splittings have had only one test against measurement (Sakano et al., arXiv:1205.3005)."}, "notes": ["The bands, and so the gap, were made self-consistent with spin–orbit coupling, with no atom moved.", "The crystal has an inversion, which with time reversal keeps every level twofold, so no band's spins are split.", "Coordinates of k are in the reciprocal axes of the conventional cell.", "The remaining notes are on the crystal's structure and ground state.", "In a crystal of molecules, the gap in r²SCAN+rVV10 was typically 35 to 45% narrower than by G₀W₀ in our tests."], "values": {"r²SCAN_gap_without_the_coupling_eV": 2.95, "r²SCAN_gap_with_the_coupling_eV": 2.95, "valence_top_at": "near k = (0.08, 0.08, −0.25)", "conduction_bottom_at": "Γ", "valence_spin_splitting_meV": 0, "valence_spin_splitting_coefficient_α_eV_Å": 0, "conduction_spin_splitting_meV": 0, "conduction_spin_splitting_coefficient_α_eV_Å": 0}, "structure": {"cell": {"a": 8.23, "b": 8.873, "c": 9.774, "alpha": 70.56, "beta": 72.34, "gamma": 73.68}, "sites": [["C", "2i", 0.0295, 0.3292, 0.1511], ["C", "2i", 0.0988, 0.2741, 0.2756], ["C", "2i", 0.1072, 0.0743, 0.1144], ["C", "2i", 0.1693, 0.1083, 0.3238], ["C", "2i", 0.1749, 0.0056, 0.2409], ["C", "2i", 0.1977, 0.1841, 0.5317], ["C", "2i", 0.2232, 0.0589, 0.4656], ["C", "2i", 0.2345, 0.1475, 0.6698], ["C", "2i", 0.2745, 0.6162, 0.1438], ["C", "2i", 0.2902, 0.5132, 0.284], ["C", "2i", 0.2884, 0.9007, 0.5414], ["C", "2i", 0.3229, 0.8768, 0.6787], ["C", "2i", 0.4038, 0.7051, 0.0593], ["C", "2i", 0.4335, 0.4964, 0.3391], ["C", "2i", 0.4348, 0.4194, 0.7481], ["C", "2i", 0.4512, 0.3136, 0.8873], ["H", "2i", 0.0336, 0.5438, 0.8847], ["H", "2i", 0.113, -0.0016, 0.0451], ["H", "2i", 0.1618, 0.6324, 0.1006], ["H", "2i", 0.2098, 0.2421, 0.7248], ["H", "2i", 0.229, 0.8759, 0.272], ["H", "2i", 0.3088, 0.7976, 0.4976], ["H", "2i", 0.3207, 0.4375, 0.7064], ["H", "2i", 0.3718, 0.7544, 0.7416], ["H", "2i", 0.3515, 0.2439, 0.9536], ["H", "2i", 0.3891, 0.7922, 0.9532], ["H", "2i", 0.442, 0.4176, 0.4496], ["As", "2i", 0.1105, 0.3947, 0.4072], ["O", "2i", 0.1005, 0.4983, 0.5714], ["N", "2i", 0.0335, 0.232, 0.0701], ["N", "2i", 0.2969, -0.0046, 0.7431]], "relaxed_in": "r²SCAN+rVV10", "starting_structure": "a measured one from the Crystallography Open Database"}, "ground_state": {"method": "r²SCAN+rVV10", "program": "dft", "energy_above_hull_meV_per_atom": 271, "magnetic_order": "none"}, "notes_on_the_results": {"notes": ["Without the coupling, neither edge is a threefold level that lies clear of the other bands, so no split-off energy is given.", "The remaining notes are on the crystal's structure and ground state.", "Its volume ends 5% smaller than in the measured structure from which it began. The calculation leaves out thermal and zero-point expansion."]}, "run_times": {"this_property": ["r²SCAN single point, 2 runs (62 atoms): 15 s (3×3×3 k-mesh) and 34 s (80 k-points) on 16 vCPUs (Intel Xeon).", "r²SCAN single point with band energies, 2 runs (62 atoms, 3×3×3 k-mesh): 31 s (bands at 30 k-points) and 54 s (bands at 96 k-points) on 16 vCPUs (Intel Xeon).", "r²SCAN+SOC single point with band energies (62 atoms, 3×3×3 k-mesh, with a search for the band edges over many further k-points): 43 s on 16 vCPUs (Intel Xeon).", "Together these used 47 vCPU-minutes."]}}